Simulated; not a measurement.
{"formula": "AuTa2S6", "space_group": "C2/m", "property": "one free layer's structure and bands, and the energy to peel it off the crystal", "method": {"name": "r²SCAN+rVV10", "program": "dft", "known_error": "In our tests its exfoliation energies lay within the wide scatter of measurements for three crystals and 35% under the one measurement for a fourth, and of gapless layers only graphene has been compared, whose work function it put 0.3 eV too low."}, "notes": ["The layer's values leave out spin–orbit coupling.", "The shortest contact between the crystal's layers is S–S.", "The layer was relaxed with about 14 Å of vacuum between its images, keeping its symmetry, and wasn't tested for distortions or unstable vibrations. Its cell is converged to about 0.3% by its stress, with any steps made between relaxations in fixed cells.", "The space group and the ground state are the bulk crystal's, as are the sizes of the errors in the later notes, though their warnings about the method hold for the layer too."], "structure": {"free_layer": {"layer_group_in_its_standard_setting": "c2/m11", "cell": {"a": 3.288, "b": 9.347, "gamma": 100.13}, "columns": ["element", "x", "y", "height_Å"], "atoms": [["Au", 0.0, 0.0, 0.0], ["Ta", 0.3477, 0.6954, -0.467], ["Ta", 0.6523, 0.3046, 0.467], ["S", 0.916, 0.8319, -1.847], ["S", 0.7574, 0.5148, -1.307], ["S", 0.1105, 0.2211, -1.251], ["S", 0.8894, 0.7789, 1.251], ["S", 0.2426, 0.4852, 1.307], ["S", 0.084, 0.1681, 1.847]], "relaxed_in": "r²SCAN+rVV10"}, "bulk_crystal": {"cell": {"a": 11.989, "b": 3.288, "c": 10.054, "beta": 115.42}, "sites": [["Au", "2a", 0, 0, 0], ["Ta", "4i", 0.3135, 0, 0.7036], ["S", "4i", 0.016, 0, 0.246], ["S", "4i", 0.2215, 0, 0.1329], ["S", "4i", 0.34, 0, 0.4585]], "relaxed_in": "r²SCAN+rVV10", "starting_structure": "a calculated one from the Alexandria database"}}, "values": {"exfoliation_energy_meV_per_Å2": 22.0, "exfoliation_energy_meV_per_atom": 74, "layer_band_gap_eV": 0.0, "layer_states_at_fermi_level_per_eV_per_atom": 0.22, "layer_work_function_eV": 5.27, "layer_magnetic_order": "none", "layer_thickness_between_outermost_nuclei_Å": 3.69, "layer_strain_when_freed_percent": {"least": -0.4, "greatest": 0.0}, "layer_spacing_in_the_crystal_Å": 5.89, "shortest_contact_between_layers_Å": 3.45}, "ground_state": {"method": "r²SCAN+rVV10", "program": "dft", "energy_above_hull_meV_per_atom": 20, "magnetic_order": "none"}, "run_times": {"this_property": ["r²SCAN+rVV10 single point, 12 runs (9 atoms): from 11 s (102 k-points, cell with vacuum) to 33 s (1,122 k-points) on 16 vCPUs (AMD EPYC), summing to 4.6 min.", "r²SCAN+rVV10 relaxation in a fixed cell, 4 runs (9 atoms, 102 k-points, cell with vacuum): from 11 s (4 steps) to 22 s (5 steps) on 16 vCPUs (AMD EPYC), summing to 68 s.", "r²SCAN+rVV10 single point with band energies (9 atoms, 102 k-points, bands at 114 k-points, cell with vacuum): 12 s on 16 vCPUs (AMD EPYC).", "Together these used 95 vCPU-minutes."]}}